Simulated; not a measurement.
{"formula": "TaMn2", "space_group": "P6_3/mmc", "property": "relaxed structure and ground state", "method": {"name": "RPBE", "program": "dft", "in_general": "The crystal is relaxed with density functional theory in a plane-wave PAW code, using RPBE, a GGA functional, with spin. DFT starts from a learned potential's guess (PET-MAD or PET-OMat) where that lies near the starting structure, and from the starting structure too where the guess goes far. A few collinear magnetic orders are tried wherever a moment survives, and the relaxation keeps the starting symmetry unless such an order lowers it. All this is at 0 K, for perfectly ordered crystals, without zero-point energy, spin–orbit coupling, a Hubbard U or long-range dispersion forces."}, "caution": "Some of these results are doubtful; see the notes after them.", "structure": {"cell": {"a": 4.849, "c": 7.988}, "sites": [["Ta", "4f", "1/3", "2/3", 0.0646], ["Mn", "2a", 0, 0, 0], ["Mn", "6h", 0.8285, 0.657, 0.25]], "relaxed_in": "RPBE", "starting_structure": "a calculated one from the Materials Project", "before_relaxation": {"space_group": "P6_3/mmc", "cell": {"a": 4.952, "c": 7.869}, "sites": [["Ta", "4f", "1/3", "2/3", 0.0603], ["Mn", "2a", 0, 0, 0], ["Mn", "6h", 0.8301, 0.6602, 0.25]]}}, "values": {"volume_Å3_per_atom": 13.55, "density_g_per_cm3": 11.88, "formation_energy_eV_per_atom": -0.222, "band_gap_eV": 0.0, "magnetic_order": "antiferromagnetic", "net_spin_moment_μB_per_formula_unit": 0.0, "largest_atomic_spin_moment_μB": 1.14}, "notes_on_the_results": {"notes": ["Relaxed TaMn₂: space group P6_3/mmc, 12 atoms in the primitive cell, 13.55 Å³ per atom, 11.88 g/cm³", "Neighbours: Ta has 12 Mn (6 at 2.84, 3 at 2.85 and 3 at 2.86 Å) and 4 Ta (1 at 2.96 and 3 at 2.98 Å). Mn1 has 6 Mn at 2.46 Å and 6 Ta at 2.85 Å [icosahedron]. Mn2 has 6 Mn (2 at 2.35, 2 at 2.46 and 2 at 2.49 Å) and 6 Ta (4 at 2.84 and 2 at 2.86 Å) [icosahedron].", "Formation energy: −0.222 eV per atom, from bcc Ta (space group Im-3m) and α-Mn (space group I-43m, taken as ferrimagnetic, unlike the real metal).", "Magnetism: antiferromagnetic, with no net moment. Spins are opposed in 2/3 of the Mn2–Mn2 pairs at 2.35 Å and in none of the Mn1–Mn2 pairs at 2.46 Å. The moments within atomic spheres, whose radii are about 0.4 of each atom's shortest bond and so grow with it, are Ta ±0.05; Mn1 ±1.10; Mn2 ±1.14 and ±1.03 μB.", "This is the lowest state found from 30 collinear starts. On the structure relaxed from parallel spins, rougher runs with fewer k-points give the states these energies in meV per Mn, by the share of pairs that are opposed: this order (2/3 of Mn2–Mn2 at 2.37 Å, none of Mn1–Mn2 at 2.45 Å and none of Mn1–Mn1 at 3.97 Å), −12.3; none of Mn2–Mn2 at 2.37 Å, half of Mn1–Mn2 at 2.45 Å and none of Mn1–Mn1 at 3.97 Å, −1.0; parallel, 0. With each relaxed and with the full k-points, this state lies 16.3 meV per Mn below parallel spins. The list leaves out further states, from +6.8 up.", "By our own fit to the orders' energies, the couplings compete. So a non-collinear order, which this search leaves out, may be lower.", "This order strains the crystal by up to 0.5% and shifts atoms by up to 0.02 Å, which is averaged out in the structure above.", "Band gap (RPBE): none, so it is a metal. The density of states at the Fermi level, averaged over about 0.1 eV, is 1.06 per eV per atom."], "on_the_method": {"caveats": ["By our own fit to the orders' energies, the couplings compete. So a non-collinear order, which this search leaves out, may be lower."]}}, "run_times": {"this_calculation": ["RPBE single point, 7 runs (12 atoms): from 6 s (75 k-points, spin-polarised) to 36 s (320 k-points, spin-polarised, light settings) on 4 vCPUs, summing to 1.9 min.", "RPBE single point, 8 runs (spin-polarised): from 17 s to 59 s (both of those: 24 atoms, 160 k-points, light settings) on 16 vCPUs (Intel Xeon), summing to 4.7 min.", "RPBE relaxation, 5 runs (spin-polarised): from 20 s (12 atoms, 320 k-points, 8 steps) to 51 s (24 atoms, 128 k-points, 7 steps) on 16 vCPUs (Intel Xeon), summing to 2.6 min.", "RPBE single point, 11 runs (12 atoms, spin-polarised, light settings): from 17 s (245 k-points) to 7.8 min (320 k-points) on 4 vCPUs, summing to 32 min.", "RPBE single point, 14 runs (spin-polarised, light settings): from 31 s to 3.7 min (both of those: 12 atoms, 320 k-points) on 16 vCPUs, summing to 28 min.", "RPBE single point, with its SCF unconverged, 2 runs (12 atoms, 320 k-points, spin-polarised, light settings): 1.9 to 9.2 min each on 4 vCPUs.", "RPBE single point with band energies (24 atoms, 350 k-points, bands at 145 k-points, spin-polarised): 67 s on 16 vCPUs (Intel Xeon).", "Together these used 13 vCPU-hours."]}}